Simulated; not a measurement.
{"formula": "Cs2ZnGe3Se8", "space_group": "P2_12_12_1", "property": "the band gap in LAK, TASK, mTASK or HLE17, semilocal stand-ins for a hybrid", "method": {"name": "a meta-GGA made for gaps, starting from the crystal as relaxed in r²SCAN+rVV10", "program": "VASP 6.6.1", "settings": {"functional": "HLE17"}, "run_in": "HLE17", "in_general": "Each meta-GGA is self-consistent on the ground state's structure and magnetic order, without spin–orbit coupling. Against measured gaps, our mean signed errors for s–p semiconductors and for insulators over 4.5 eV were: TASK +0.1 and −0.5 eV, mTASK +0.4 and +0.5, LAK −0.2 and −2.4, HLE17 −0.3 and −1.7, and r²SCAN −0.6 and −2.5. All were low for oxides with empty d shells, and TASK averaged −0.7 in oxides and fluorides. VASP gives the levels, and our own scripts find the band edges. Any check in GPAW calls Libxc through a wrapper of our own for LAK and HLE17, and makes some of its PAW files afresh.", "caveats": ["HLE17's authors scaled its exchange and correlation empirically, partly to match semiconductors' measured band gaps, and this crystal may have been among those used."]}, "structure": {"cell": {"a": 7.578, "b": 12.493, "c": 17.674}, "sites": [["Cs", "4a", 0.2462, 0.1837, 0.3488], ["Cs", "4a", 0.2475, 0.1213, 0.9472], ["Zn", "4a", 0.0094, 0.9985, 0.6522], ["Ge", "4a", 0.009, 0.5196, 0.3474], ["Ge", "4a", 0.2368, 0.5519, 0.6782], ["Ge", "4a", 0.2373, 0.5622, 0.017], ["Se", "4a", 0.0037, 0.8947, 0.0478], ["Se", "4a", 0.0062, 0.902, 0.2612], ["Se", "4a", 0.0157, 0.115, 0.7647], ["Se", "4a", 0.0201, 0.1176, 0.5406], ["Se", "4a", 0.2374, 0.3662, 0.6422], ["Se", "4a", 0.2406, 0.1282, 0.1505], ["Se", "4a", 0.2402, 0.374, 0.8444], ["Se", "4a", 0.2401, 0.3766, 0.0521]], "relaxed_in": "r²SCAN+rVV10", "starting_structure": "a measured one from the Crystallography Open Database"}, "values": {"band_gap_in_HLE17_in_eV": 1.8, "excess_of_the_least_direct_gap_over_the_band_gap_in_HLE17_in_eV": 0}, "notes_on_the_results": {"notes": ["Band gap in HLE17, by VASP, on the structure that r²SCAN+rVV10 gave: 1.80 eV, direct, at Γ.", "Band gap in r²SCAN+rVV10 itself, by our DFT code in the ground state: 1.71 eV, direct, at a point near k = (0, 0.17, 0). Here k is in the reciprocal axes of the conventional cell."]}, "run_times": {"this_calculation": ["VASP, HLE17 ground state and band-edge search (56 atoms, 8 k-points): 1.8 h on 60 vCPUs (AMD EPYC)."]}}